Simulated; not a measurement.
{"formula": "Zr5FeZn4", "space_group": "P4/mmm", "property": "relaxed structure and formation energy", "method": {"name": "r²SCAN", "program": "dft", "known_error": "On magnetic metals in our tests, it missed measured formation enthalpies by 0.08 eV per atom and volumes by 2% on average. Its competing phases and elements may have used any of our builds. Put on one zero, their energies agreed within 0.13 meV per atom in nine of ten, but about one magnetic run in fifty ended in another state."}, "notes": ["A learned potential took the relaxation's first steps, and DFT finished it. No distortion of lower symmetry was looked for, except any that an order of spins or orbitals brings, so the crystal may be unstable against one.", "The hull is built from a list of measured and predicted phases of these elements, in the same method. Most of those were relaxed by a learned potential and then loosely by DFT, which in a few left the potential's cell as it was.", "In our tests the cohesive energies of 22 transition metals missed by 0.4 eV per atom on average, and a compound carries its elements' errors in proportion.", "The states at the Fermi level are averaged over about 0.1 eV.", "A label such as Zr1 counts that element's sites, in the structure's order.", "The formation energy is relative to ω-Zr (lower in r²SCAN than its usual form), ferromagnetic bcc Fe and hcp Zn.", "Our list of phases has no other structure of this formula, so none was compared.", "r²SCAN puts the magnetic metals Cr, Fe and Co too low in energy beside many of their compounds, so one that has been made can seem unstable, most of all where that element is among its competing phases. In our tests, the formation energies of CoSb, Co₂P, Zr₂Co, HfCo₂, FeGe, FeSi and Cr₃Si lay about 0.1 to 0.2 eV per atom above measured ones, but those of Pt's alloys with Cr or Fe (CrPt₃, FePt, FePt₃ and Fe₃Pt) lay about as far below.", "r²SCAN can give a metal moments that are too large, or that the real one lacks, and can choose the wrong order."], "caution": "Some of these results are doubtful; see the notes after them.", "values": {"formation_energy_eV_per_atom": -0.268, "energy_above_hull_meV_per_atom": 20, "cohesive_energy_eV_per_atom": 4.17, "band_gap_eV": 0.0, "states_at_fermi_level_per_eV_per_atom": 0.42, "unenhanced_sommerfeld_coefficient_mJ_per_K2_per_mol_of_atoms": 0.99, "density_g_per_cm3": 7.13, "volume_Å3_per_atom": 18.02, "magnetic_order": "antiferromagnetic", "kind_of_order_is_decided_in_this_method": false, "net_moment_μB_per_formula_unit": 0.0, "dimensions_of_bonding": 3, "is_polar": false, "nearest_neighbours_Å": {"Zr–Fe": 2.79, "Zr–Zn": 2.87}, "neighbours": {"Zr1": "8 Zn at 2.87 Å and 6 Zr (4 at 3.30 and 2 at 3.36 Å)", "Zr2": "8 Zn (4 at 2.87 and 4 at 2.88 Å) and 6 Zr (4 at 3.30, 1 at 3.36 and 1 at 3.38 Å)", "Zr3": "4 Fe at 2.79 Å, 4 Zn at 2.89 Å and 6 Zr (1 at 3.07, 4 at 3.30 and 1 at 3.38 Å)", "Fe": "8 Zr at 2.79 Å and 2 Zn at 3.24 Å", "Zn1": "8 Zr (4 at 2.87 and 4 at 2.88 Å) and 6 Zn (4 at 3.30, 1 at 3.34 and 1 at 3.36 Å)", "Zn2": "8 Zr (4 at 2.87 and 4 at 2.89 Å), 1 Fe at 3.24 Å and 5 Zn (4 at 3.30 and 1 at 3.36 Å)"}, "shortest_distances_of_other_pairs_Å": {"Fe–Fe": 3.3}, "lowest_mixture_of_other_formulas": [{"formula": "ZrZn", "space_group": "Pm-3m", "share_of_atoms": 0.8, "formation_energy_eV_per_atom": -0.322, "structure_is_from": "the Materials Project"}, {"formula": "ZrFe2", "space_group": "Fd-3m", "share_of_atoms": 0.15, "formation_energy_eV_per_atom": -0.199, "structure_is_from": "the Materials Project"}, {"formula": "Zr", "share_of_atoms": 0.05}], "energy_above_that_mixture_meV_per_atom": 20}, "structure": {"cell": {"a": 3.301, "c": 16.541}, "sites": [["Zr", "1a", 0, 0, 0], ["Zr", "2g", 0, 0, 0.2029], ["Zr", "2g", 0, 0, 0.4072], ["Fe", "1d", 0.5, 0.5, 0.5], ["Zn", "2h", 0.5, 0.5, 0.1011], ["Zn", "2h", 0.5, 0.5, 0.3042]], "relaxed_in": "r²SCAN", "before_relaxation": {"source": "a calculated one from the Alexandria database", "space_group": "P4/mmm", "cell": {"a": 3.306, "c": 16.634}, "sites": [["Zr", "1a", 0, 0, 0], ["Zr", "2g", 0, 0, 0.2039], ["Zr", "2g", 0, 0, 0.4083], ["Fe", "1d", 0.5, 0.5, 0.5], ["Zn", "2h", 0.5, 0.5, 0.1016], ["Zn", "2h", 0.5, 0.5, 0.3052]]}}, "notes_on_the_results": {"notes": ["The relaxed crystal is itself among the listed phases, one from Alexandria.", "The magnetic order is undecided, since the lowest states are too close to rank with confidence."]}, "run_times": {"relaxation_and_ground_state": ["The learned potential PET-OMat, first guess at the structure, which DFT may not use (10 atoms): 12 s on 4 vCPUs (AMD EPYC).", "r²SCAN single point, 6 runs (10 atoms, spin-polarised): from 21 s (50 k-points) to 62 s (200 k-points, light settings) on 4 vCPUs, summing to 4.1 min.", "r²SCAN relaxation (10 atoms, 256 k-points, spin-polarised, 5 steps): 26 s on 16 vCPUs (AMD EPYC).", "r²SCAN single point, 4 runs (10 atoms): from 11 s (256 k-points, light settings) to 39 s (484 k-points, spin-polarised) on 4 vCPUs, summing to 93 s.", "r²SCAN single point, 12 runs (spin-polarised): from 12 s (20 atoms, 100 k-points, light settings) to 47 s (40 atoms, 64 k-points, light settings) on 16 vCPUs, summing to 5.3 min.", "r²SCAN single point with band energies (20 atoms, 242 k-points, bands at 108 k-points, spin-polarised): 48 s on 16 vCPUs (AMD EPYC).", "Together these used 2.1 vCPU-hours."]}}